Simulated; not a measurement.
{"formula": "EuPd2Si2", "space_group": "I4/mmm", "property": "relaxed structure and ground state", "method": {"name": "HSEsol", "program": "dft", "in_general": "The crystal is relaxed with density functional theory in a plane-wave PAW code, using HSEsol, a hybrid of PBEsol with a quarter of exact exchange at short range, with spin. DFT starts from a learned potential's guess (PET-MAD or PET-OMat) where that lies near the starting structure, and from the starting structure too where the guess goes far. A few collinear magnetic orders are tried wherever a moment survives, and the relaxation keeps the starting symmetry unless such an order lowers it. All this is at 0 K, for perfectly ordered crystals, without zero-point energy, spin–orbit coupling, a Hubbard U or long-range dispersion forces. Here r²SCAN relaxes each crystal first and searches its magnetic orders. HSEsol then relaxes it again on a coarser k-mesh, and its energy is corrected to the usual mesh by the change that r²SCAN shows between the two. In HSE06, where we tested it, that leaves an error of about 2 meV per atom in an insulator, and up to 20 in a metal. Where both functionals give a crystal no moments and a gap of over 0.15 eV, and r²SCAN shows that the coarser mesh displaces its structure, that is corrected in the same way.", "caveats": ["HSEsol keeps HSE06's screening length, which HSE06's authors chose partly by its agreement with 13 solids' measured band gaps."]}, "notes": ["Eu's 4f electrons are in the valence. Functionals often place such levels poorly, and we haven't tested HSEsol on them.", "HSEsol began from r²SCAN's result, and ran on a coarser k-mesh. Its energy is corrected to the usual mesh by the change that r²SCAN shows between the two, which in a metal leaves it uncertain by 5 to 20 meV per atom."], "values": {"volume_Å3_per_atom": 17.55, "density_g_per_cm3": 7.97, "formation_energy_eV_per_atom": -0.877, "band_gap_eV": 0.0, "magnetic_order": "antiferromagnetic", "net_spin_moment_μB_per_formula_unit": 0.0, "largest_atomic_spin_moment_μB": 6.87}, "structure": {"cell": {"a": 4.225, "c": 9.831}, "sites": [["Eu", "2a", 0, 0, 0], ["Pd", "4d", 0, 0.5, 0.25], ["Si", "4e", 0, 0, 0.3753]], "relaxed_in": "HSEsol", "starting_structure": "a calculated one from the Materials Project", "before_relaxation": {"space_group": "I4/mmm", "cell": {"a": 4.237, "c": 9.953}, "sites": [["Eu", "2a", 0, 0, 0], ["Pd", "4d", 0, 0.5, 0.25], ["Si", "4e", 0, 0, 0.3785]]}}, "notes_on_the_results": {"notes": ["Relaxed EuPd₂Si₂: space group I4/mmm, 5 atoms in the primitive cell, 17.55 Å³ per atom, 7.97 g/cm³", "Neighbours: Eu has 8 Si at 3.23 Å and 8 Pd at 3.24 Å [2 more Si at 3.69 Å]. Pd has 4 Si at 2.45 Å, 4 Pd at 2.99 Å and 4 Eu at 3.24 Å. Si has 4 Pd at 2.45 Å, 1 Si at 2.45 Å and 4 Eu at 3.23 Å [1 more Eu at 3.69 Å].", "Formation energy: −0.877 eV per atom, from distorted bcc Eu (space group Cmme, antiferromagnetic in the lowest state that our search found in HSEsol), fcc Pd (space group Fm-3m, ferromagnetic in the lowest state that our search found in HSEsol, unlike the real metal) and Si (space group Fd-3m).", "Magnetism: undecided, since HSEsol can't rank its best parallel and opposed orders. The results here are for the one that is antiferromagnetic, with no net moment. Spins are parallel out to 4.23 Å, and opposed in all of the Eu–Eu pairs at 5.75 Å and in none at 5.98 Å. The spins form alternating (001) layers, 4.9 Å apart. The moments within atomic spheres, whose radii are about 0.4 of each atom's shortest bond and so grow with it, are Eu ±6.87 μB. r²SCAN searched the magnetic orders from four collinear starts, and its best with opposed spins was then relaxed in HSEsol, as were parallel spins. In HSEsol it lies 19.1 meV per Eu below them, give or take 100 on these k-meshes, which is too little to rank them. The order that can't be ranked against this one has a net moment. In r²SCAN itself, the best order with opposed spins lies 19.6 meV per Eu below parallel spins.", "r²SCAN had relaxed the crystal to 17.78 Å³ per atom.", "Band gap (HSEsol): none, so it is a metal."]}, "run_times": {"this_calculation": ["r²SCAN single point, 13 runs (spin-polarised): from 6 s (5 atoms, 6×6×6 k-mesh) to 29 s (10 atoms, 486 k-points) on 4 vCPUs (AMD EPYC), summing to 3.0 min.", "r²SCAN single point (10 atoms, 256 k-points, spin-polarised, light settings): 10 s on 16 vCPUs (AMD EPYC).", "r²SCAN relaxation, 2 runs (spin-polarised): 8 s (5 atoms, 512 k-points, 4 steps) and 13 s (10 atoms, 486 k-points, 5 steps) on 16 vCPUs (AMD EPYC).", "HSEsol single point, 4 runs (spin-polarised): from 43 s (5 atoms, 6×6×6 k-mesh) to 3.3 min (10 atoms, 108 k-points) on 16 vCPUs, summing to 7.5 min.", "PBEsol+U single point, 4 runs (spin-polarised): from 3 s (5 atoms, 32 k-points) to 6 s (10 atoms, 16 k-points) on 4 vCPUs (AMD EPYC), summing to 19 s.", "PBEsol+U search for the lowest filling of the orbitals, 2 runs (spin-polarised, light settings): 4 s (5 atoms, 32 k-points) and 8 s (10 atoms, 16 k-points) on 4 vCPUs (AMD EPYC).", "HSEsol relaxation, 2 runs (spin-polarised, 6 steps): 4.9 min (5 atoms, 6×6×6 k-mesh) and 6.6 min (10 atoms, 108 k-points) on 16 vCPUs.", "Together these used 5.5 vCPU-hours."]}}